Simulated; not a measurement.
{"formula": "Nd2Zr2O7", "space_group": "Fd-3m", "property": "relaxed structure and ground state", "method": {"name": "BEEF-vdW", "program": "VASP 6.6.1", "in_general": "The crystal is relaxed with density functional theory in VASP, a plane-wave PAW code, using BEEF-vdW, a nonlocal van der Waals functional that was trained on molecules, solids and surfaces, with spin. DFT starts from a learned potential's guess (PET-MAD or PET-OMat) where that lies near the starting structure, and from the starting structure too where the guess goes far. A few collinear magnetic orders are tried wherever a moment survives, and the relaxation keeps the starting symmetry unless such an order lowers it. All this is at 0 K, for perfectly ordered crystals, without zero-point energy, spin–orbit coupling or a Hubbard U. VASP gives the energies, forces and stresses, and our own optimiser moves the atoms and the cell, with the stress corrected for the finite cutoff.", "caveats": ["Holding 4f in the core can leave false steps in formation energy against La and Lu, which keep it in the valence. We haven't measured them in BEEF-vdW. A frozen 4f shell overstates the lanthanides' contraction. In our r²SCAN tests against measured cells, insulators' volumes were typically 2% too large with Pr or Nd and 1 to 2% too small with Dy to Tm, against 0.5% too large with Y, La or Lu.", "Our PAW files hold the 4f electrons of Nd in the core, as those of a trivalent ion, so its 4f moments and levels are left out unless a method treats that shell by name."]}, "notes": ["Nd is calculated as trivalent, with its 4f electrons held in the core, so their moment and levels are left out.", "Holding 4f in the core can leave false steps in formation energy against La and Lu, which keep it in the valence. We haven't measured them in BEEF-vdW. A frozen 4f shell overstates the lanthanides' contraction. In our r²SCAN tests against measured cells, insulators' volumes were typically 2% too large with Pr or Nd and 1 to 2% too small with Dy to Tm, against 0.5% too large with Y, La or Lu."], "structure": {"origin_choice": 2, "cell": {"a": 10.796}, "sites": [["Nd", "16c", 0, 0, 0], ["Zr", "16d", 0.5, 0.5, 0.5], ["O", "8a", 0.125, 0.125, 0.125], ["O", "48f", 0.4163, 0.125, 0.125]], "relaxed_in": "BEEF-vdW", "starting_structure": "a measured one from the Crystallography Open Database", "before_relaxation": {"space_group": "Fd-3m", "origin_choice": 2, "cell": {"a": 10.684}, "sites": [["Nd", "16c", 0, 0, 0], ["Zr", "16d", 0.5, 0.5, 0.5], ["O", "8a", 0.125, 0.125, 0.125], ["O", "48f", 0.4154, 0.125, 0.125]]}}, "values": {"volume_Å3_per_atom": 14.3, "density_g_per_cm3": 6.15, "formation_energy_eV_per_atom": -3.476, "band_gap_eV": 3.68, "least_direct_gap_eV": 3.71, "magnetic_order_without_4f_moments": "none"}, "measured": ["Measured at an unlisted temperature: a = 10.684 Å (Physica Status Solidi, Sectio B: Basic Research 101, 765, 1980; COD 1530978). The relaxed volume is 3.2% larger. In the measured cell, the relaxed fractional coordinates put every atom within 0.01 Å of its measured place."], "notes_on_the_results": {"notes": ["Relaxed Nd₂Zr₂O₇: space group Fd-3m, 22 atoms in the primitive cell, 14.30 Å³ per atom, 6.15 g/cm³", "Neighbours: Nd has 8 O (2 at 2.34 and 6 at 2.62 Å, the nearest two 180° apart). Zr has 6 O at 2.11 Å [ZrO₆ octahedron, angles 82 to 98°]. O1 has 4 Nd at 2.34 Å. O2 has 2 Zr at 2.11 Å (129° apart) and 2 Nd at 2.62 Å. The shortest Nd–Nd distance is 3.82 Å, Nd–Zr 3.82 Å and Zr–Zr 3.82 Å.", "Formation energy: −3.476 eV per atom, from double hcp Nd (space group P6_3/mmc), hcp Zr (space group P6_3/mmc) and O₂ molecules.", "Magnetism: no moments survive from a start with parallel spins. Nd's 4f moment is left out, since its 4f electrons are held in the core.", "Band gap (BEEF-vdW): 3.68 eV, indirect, from X to Γ. The least direct gap is 3.71 eV, at Γ."]}, "run_times": {"this_calculation": ["The learned potential PET-OMat, first guess at the structure, which DFT may not use (22 atoms): 9 s on 4 vCPUs (AMD EPYC).", "VASP, BEEF-vdW single point, 2 runs (22 atoms): 59 s (16 k-points, spin-polarised, light settings) and 1.7 min (4×4×4 k-mesh) on 32 vCPUs (AMD EPYC).", "The learned potential PET-OMat, finite-difference Hessian to precondition DFT's relaxation (22 atoms): 16 s on 4 vCPUs (AMD EPYC).", "VASP, BEEF-vdW relaxation (22 atoms, 16 k-points, 3 steps): 2.5 min on 32 vCPUs (Intel Xeon).", "VASP, BEEF-vdW single point with band energies (22 atoms, 3×3×3 k-mesh, bands at 25 k-points): 2.1 min on 32 vCPUs (AMD EPYC).", "Together these used 3.9 vCPU-hours."]}}